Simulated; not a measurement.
{"formula": "PdSe2", "space_group": "Pa-3", "property": "band gap", "method": {"name": "HSE06, without phonons or spin–orbit coupling", "program": "dft", "known_error": "In our tests HSE06 closed several narrow gaps, of up to 0.3 eV, and an optical one of 0.75 eV. A zero can also be false where the real crystal has a lower symmetry."}, "notes": ["The calculation keeps the crystal's symmetry, so it could miss a gap that needs orbitals or charges to order, or atoms to pair."], "caution": "The crystal's structure or ground state is in some doubt; see the notes after the results.", "structure": {"cell": {"a": 6.237}, "sites": [["Pd", "4a", 0, 0, 0], ["Se", "8c", 0.3893, 0.3893, 0.3893]], "relaxed_in": "r²SCAN", "starting_structure": "a calculated one from the Materials Cloud three-dimensional crystals database, as copied in the data set Massive Atomic Diversity"}, "values": {"band_gap_eV": 0.0}, "measured": ["Measured on PdSe2 (layered pentagonal, Pbca): band gap 0.49 eV (300 K, photoconductor spectral response).", "Measured on PdSe2 (orthorhombic, Pbca): band gap 0.4 eV (polycrystal, thermal gap, p-type).", "Measured on PdSe2 (Pbca): band gap 0.4 eV (powder, resistivity)."], "ground_state": {"method": "r²SCAN", "program": "dft", "energy_above_hull_meV_per_atom": 43, "band_gap_eV": 0.0, "magnetic_order": "none"}, "notes_on_the_results": {"notes": ["The remaining notes are on the crystal's structure and ground state.", "The crystal lies 43 meV per atom above another structure of this formula, a measured one (COD 1539273) in space group Pbca."]}, "run_times": {"this_property": ["HSE06 single point with band energies (12 atoms, 54 k-points, bands at 6 k-points): 2.0 min on 16 vCPUs (AMD EPYC).", "HSE06 single point (12 atoms, 54 k-points): 18 s on 16 vCPUs (AMD EPYC).", "Together these used 38 vCPU-minutes."]}}